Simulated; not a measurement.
{"formula": "Pd2PtTe6", "space_group": "C2/m", "property": "orbital make-up of the electronic states", "method": {"name": "r²SCAN+rVV10, with Löwdin's projections of the states", "program": "our DFT code", "known_error": "In our tests on 61 crystals, our DFT code and VASP agreed within 0.05 eV on a centre and 1 point on a share nine times in ten, but another choice of orbitals often changes a share by 10 to 60% of itself, and typically moves a centre by 0.1 eV, or by 0.3 for an early metal's d and 0.7 for a metal's p."}, "notes": ["Our DFT code projects the states on free atoms' orbitals, made orthogonal by Löwdin's method, and our own script averages over energy, so counts and shares are approximate.", "A shell's centre is the mean energy of the middle 80% of its filled states, over all its element's atoms, and its marks are the means around their 10% and 90% points. Its count includes its share of the bonds, so a formally empty shell has one too.", "Energies are from the Fermi level, and states are counted down to −12 eV, or −17 for Te 5s and Te 5p. A shell may have gaps between its marks, so its centre is a mean and needn't be a level. Weight in a distant band can pull a mark far out, and the centre too.", "Densities of states are of both spins, and are converged to about 5%, except beside narrow peaks and in dips. Those at the Fermi level are averaged over about 0.1 eV, so beside a steep edge they take in its tail.", "The rest of the states lies in shells that aren't named, such as most elements' outer s, or in no orbital, as between the atoms. Most metals' empty p shells aren't projected on, so their neighbours' counts and shares take in part of that weight.", "These states are calculated without spin–orbit coupling, which would split Pt 5d and Te 5p."], "values": {"filled_shells": {"Pd 4d": {"electrons_per_atom": 9.1, "centre_eV": -4.01, "lower_mark_eV": -5.4, "upper_mark_eV": -2.4}, "Pt 5d": {"electrons_per_atom": 8.8, "centre_eV": -4.25, "lower_mark_eV": -5.9, "upper_mark_eV": -2.3}, "Te 5s": {"electrons_per_atom": 1.9, "centre_eV": -11.63, "lower_mark_eV": -12.7, "upper_mark_eV": -7.1}, "Te 5p": {"electrons_per_atom": 4.1, "centre_eV": -3.26, "lower_mark_eV": -5.8, "upper_mark_eV": -0.8}}, "states_at_the_fermi_level_per_eV_per_atom": 0.37, "mean_states_per_eV_per_atom_in_ranges_from_the_fermi_level": {"−1.5 to 0 eV": 0.48, "−0.3 to 0 eV": 0.37, "0 to 0.3 eV": 0.43, "0 to 1.5 eV": 0.62}, "shares_at_the_fermi_level_percent": {"Te 5p": 75, "Pd 4d": 14, "Pt 5d": 4, "Te 5s": 2, "the rest": 5}, "states_at_the_fermi_level_per_eV_per_atom_of_its_element": {"Pd 4d": 0.24, "Pt 5d": 0.14, "Te 5s": 0.012, "Te 5p": 0.41}}, "structure": {"cell": {"a": 16.662, "b": 3.974, "c": 7.323, "beta": 98.07}, "sites": [["Pd", "4i", 0.3333, 0, 0.668], ["Pt", "2a", 0, 0, 0], ["Te", "4i", 0.1618, 0, 0.0818], ["Te", "4i", 0.1712, 0, 0.5822], ["Te", "4i", 0.4956, 0, 0.7528]], "relaxed_in": "r²SCAN+rVV10", "starting_structure": "a calculated one from the Alexandria database"}, "ground_state": {"method": "r²SCAN+rVV10", "program": "our DFT code", "energy_above_hull_meV_per_atom": 53, "magnetic_order": "none"}, "notes_on_the_results": {"notes": ["Within 1.5 eV of the Fermi level the density of states, per eV and atom and averaged over about 0.1 eV, is highest (0.87) at the upper end of that range. Within 1.5 eV of the Fermi level it is lowest (0.36) at −0.05 eV."]}, "run_times": {"this_property": ["Our DFT code, r²SCAN+rVV10 single point with density of states (9 atoms, 405 k-points, 2,601-point k-mesh for the density of states): 85 s on 16 vCPUs (AMD EPYC)."]}}